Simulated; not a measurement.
{"formula": "NbS2", "space_group": "P6_3/mmc", "property": "Bader charges", "method": {"name": "r²SCAN+rVV10, with Bader's analysis of the density", "program": "our DFT code", "known_error": "In our tests on over 100 crystals, our DFT code's and VASP's mean charges of an element differed by 0.01 e in the median, and by about 0.3 e at most, in perchlorates, where our DFT code's match a calculation with all the electrons."}, "notes": ["A Bader charge is not an oxidation state: in a salt it's usually smaller, and in an alloy it also counts how the atoms share the space.", "Our own script averages the atoms' charges, and gives any maximum of the density on a bond between two like atoms of a non-metal or metalloid to those atoms.", "Electrons between the atoms, as in an electride, count as an atom's unless the density has a maximum there.", "The remaining notes are on the crystal's structure and ground state.", "A crystal with this formula and space group has been made, but this one began from another, predicted structure, and needn't have the same arrangement of atoms."], "values": {"mean_charges_e": {"Nb": 1.83, "S": -0.91}, "mean_basin_volumes_Å3": {"Nb": 12.1, "S": 25.9}}, "structure": {"cell": {"a": 3.374, "c": 12.941}, "sites": [["Nb", "2a", 0, 0, 0], ["S", "4f", "1/3", "2/3", 0.118]], "relaxed_in": "r²SCAN+rVV10", "starting_structure": "a calculated one from the Alexandria database"}, "ground_state": {"method": "r²SCAN+rVV10", "program": "our DFT code", "energy_above_hull_meV_per_atom": 72, "magnetic_order": "none"}, "notes_on_the_results": {"notes": ["The remaining notes are on the crystal's structure and ground state.", "The crystal lies 72 meV per atom above another structure of this formula, one from the Materials Project in space group P6_3/mmc too but with its atoms arranged differently."]}, "run_times": {"this_property": ["Our DFT code, r²SCAN+rVV10 single point with Bader charges (6 atoms, 900 k-points): 29 s on 4 vCPUs (Intel Xeon)."]}}